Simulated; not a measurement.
{"formula": "SrSbS2F", "space_group": "P4/nmm", "property": "relaxed structure and formation energy", "method": {"name": "r²SCAN+rVV10", "program": "dft", "known_error": "On layered crystals in our tests, it missed measured formation enthalpies by 0.08 eV per atom and volumes by 1.9% on average. Its competing phases and elements may have used any of our builds. Put on one zero, their energies agreed within 0.13 meV per atom in nine of ten, but about one magnetic run in fifty ended in another state."}, "notes": ["A learned potential took the relaxation's first steps, and DFT finished it. No distortion of lower symmetry was looked for, except any that an order of spins or orbitals brings, so the crystal may be unstable against one.", "The values with spin–orbit coupling rest on a further run, with no atom moved. All the others leave it out.", "The hull is built from a list of measured and predicted phases of these elements, in the same method. Most of those were relaxed by a learned potential and then loosely by DFT, which in a few left the potential's cell as it was.", "A label such as S1 counts that element's sites, in the structure's order."], "caution": "Some of these results are doubtful; see the notes after them.", "values": {"formation_energy_eV_per_atom": -1.962, "energy_above_hull_meV_per_atom": 38, "cohesive_energy_eV_per_atom": 4.32, "band_gap_eV": 0.26, "gap_is_direct": true, "least_direct_gap_eV": 0.26, "density_g_per_cm3": 4.49, "volume_Å3_per_atom": 21.65, "magnetic_order": "none", "formation_energy_with_spin_orbit_eV_per_atom": -1.958, "band_gap_with_spin_orbit_eV": 0.18, "least_direct_gap_with_spin_orbit_eV": 0.18, "dimensions_of_bonding": 2, "is_polar": false, "nearest_neighbours_Å": {"Sb–S": 2.38, "Sr–F": 2.46}, "neighbours": {"Sr": "4 F at 2.46 Å and 5 S (4 at 3.06 and 1 at 3.80 Å) [1 more S at 4.13 Å]", "Sb": "5 S (1 at 2.38 and 4 at 2.81 Å) [SbS₅ square pyramid]", "S1": "4 Sb at 2.81 Å and 1 Sr at 3.80 Å", "S2": "1 Sb at 2.38 Å and 4 Sr at 3.06 Å", "F": "4 Sr at 2.46 Å"}, "shortest_distances_of_other_pairs_Å": {"Sr–Sr": 3.97, "Sb–Sb": 3.97}, "lowest_mixture_of_other_formulas": [{"formula": "SrSb2S4", "space_group": "P2_1/c", "share_of_atoms": 0.7, "formation_energy_eV_per_atom": -0.966, "structure_is_by_analogy": true}, {"formula": "SrF2", "space_group": "Fm-3m", "share_of_atoms": 0.3, "formation_energy_eV_per_atom": -4.284, "structure_is_from": "the Materials Project"}], "energy_above_that_mixture_meV_per_atom": -1}, "structure": {"origin_choice": 2, "cell": {"a": 3.967, "c": 13.76}, "sites": [["Sr", "2c", 0.25, 0.25, 0.1061], ["Sb", "2c", 0.25, 0.25, 0.6329], ["S", "2c", 0.25, 0.25, 0.3824], ["S", "2c", 0.25, 0.25, 0.8059], ["F", "2a", 0.75, 0.25, 0]], "relaxed_in": "r²SCAN+rVV10", "before_relaxation": {"source": "a calculated one from the Open Quantum Materials Database", "space_group": "P4/nmm", "origin_choice": 2, "cell": {"a": 3.968, "c": 13.896}, "sites": [["Sr", "2c", 0.25, 0.25, 0.107], ["Sb", "2c", 0.25, 0.25, 0.6309], ["S", "2c", 0.25, 0.25, 0.3861], ["S", "2c", 0.25, 0.25, 0.804], ["F", "2a", 0.75, 0.25, 0]]}}, "notes_on_the_results": {"notes": ["With a gap as narrow as this crystal's, r²SCAN+rVV10 can put the wrong valley lowest, as it does in Ge.", "Through its 5 S and 4 F, Sr shares faces with 4 Sr, edges with 4 Sr and 4 Sb, and corners with 4 Sr. Through its 5 S, Sb shares edges with 4 Sr and 4 Sb, and corners with 4 Sb (Sb–S–Sb 171°).", "The strongest bonds, judged by their lengths, form layers, and the shortest contact between those is Sb–S at 3.45 Å.", "The formation energy is relative to fcc Sr (ferromagnetic in r²SCAN+rVV10, unlike the real metal; the moments lower that metal by about 8 meV per Sr atom), rhombohedral Sb, orthorhombic S₈ and F₂ molecules.", "The crystal lies 38 meV per atom above another structure of this formula, one from OQMD in space group P-1. That structure has a formation energy of −2.000 eV per atom and 22.5 Å³ per atom, and is listed with 20 atoms in its primitive cell. On its own mesh of k-points, that structure's gap is 1.7 eV in r²SCAN+rVV10.", "No moments survive from a start with parallel spins.", "The band gap is direct, at a point near k = (0.49, 0, 0.03). Here k is in the reciprocal axes of the conventional cell.", "Spin–orbit coupling changes the gap by at most a third, and on average narrows the direct gaps by under a third of the least one, so the bands are taken not to be inverted by it.", "In r²SCAN+rVV10, a gap as narrow as this crystal's is often half the real one, or less."]}, "run_times": {"relaxation_and_ground_state": ["The learned potential PET-MAD, first guess at the structure, which DFT may not use (10 atoms): 13 s on 4 vCPUs (AMD EPYC).", "r²SCAN+rVV10 single point, 2 runs (10 atoms, 50 k-points): 5 s and 10 s (spin-polarised) on 4 vCPUs (AMD EPYC).", "r²SCAN+rVV10 relaxation (10 atoms, 50 k-points, 7 steps): 17 s on 4 vCPUs (AMD EPYC).", "r²SCAN+rVV10 relaxation (10 atoms, 196 k-points, 3 steps): 8 s on 16 vCPUs (AMD EPYC).", "r²SCAN+rVV10 single point with band energies (10 atoms, 128 k-points, bands at 72 k-points): 8 s on 16 vCPUs (AMD EPYC).", "r²SCAN+rVV10 single point with band energies, 5 runs (10 atoms, 128 k-points): from 9 s (bands at 12 k-points) to 13 s (bands at 22 k-points) on 4 vCPUs (AMD EPYC), summing to 54 s.", "r²SCAN+rVV10+SOC single point with band energies, 2 runs (10 atoms, 50 k-points): 7 s (bands at 10 k-points) and 30 s (with a search for the band edges over many further k-points) on 16 vCPUs (AMD EPYC).", "Together these used 21 vCPU-minutes."]}}